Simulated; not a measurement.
{"formula": "C16H8O10Sc2", "space_group": "I4_122", "property": "electric field gradients and quadrupole couplings", "method": {"name": "r²SCAN+rVV10", "program": "dft", "known_error": "In our tests on 74 crystals, 83 quadrupole couplings of various elements lay typically 10% from the measured ones, and within 25% four times in five, though small ones can be far off."}, "notes": ["The gradients are for atoms at rest. Vzz is the tensor's principal value of largest size. A coupling is the size of eQVzz/h, for the isotope's tabulated quadrupole moment Q (Stone, IAEA, INDC(NDS)-0833, 2021). A site's number counts its element's sites in the structure's order.", "Our tests had no ²H. Where water or a CH₃, NH₃ or NH₄ group turns, a measured coupling is an average, and can be far smaller.", "The remaining notes are on the crystal's structure and ground state.", "The gap in r²SCAN+rVV10 is typically 20 to 30% too narrow, by our tests."], "values": {"sites": {"Sc": {"Vzz_1e21_V_per_m2": -2.24, "asymmetry": 0.75, "Vzz_axis": "at 46° to its shortest bond (to O)", "isotope": "45Sc", "quadrupole_coupling_size_MHz": 11.9, "highest_NQR_line_MHz": 2.4}, "H1": {"Vzz_1e21_V_per_m2": 2.87, "asymmetry": 0.03, "isotope": "2H", "quadrupole_coupling_size_MHz": 0.198, "highest_NQR_line_MHz": 0.15}, "H2": {"Vzz_1e21_V_per_m2": 4.65, "asymmetry": 0.04, "isotope": "2H", "quadrupole_coupling_size_MHz": 0.321, "highest_NQR_line_MHz": 0.244}, "H3": {"Vzz_1e21_V_per_m2": 2.87, "asymmetry": 0.04, "isotope": "2H", "quadrupole_coupling_size_MHz": 0.198, "highest_NQR_line_MHz": 0.151}, "C1": {"Vzz_1e21_V_per_m2": 3.71, "asymmetry": 0.09}, "C2": {"Vzz_1e21_V_per_m2": 2.59, "asymmetry": 0.35}, "C3": {"Vzz_1e21_V_per_m2": 3.32, "asymmetry": 0.02}, "C4": {"Vzz_1e21_V_per_m2": 2.36, "asymmetry": 0.52}, "C5": {"Vzz_1e21_V_per_m2": 3.82, "asymmetry": 0.49}, "O1": {"Vzz_1e21_V_per_m2": 13.1, "asymmetry": 0.24, "isotope": "17O", "quadrupole_coupling_size_MHz": 8.12, "highest_NQR_line_MHz": 2.41}, "O2": {"Vzz_1e21_V_per_m2": -12.5, "asymmetry": 0.69, "isotope": "17O", "quadrupole_coupling_size_MHz": 7.76, "highest_NQR_line_MHz": 2.16}, "O3": {"Vzz_1e21_V_per_m2": -12.6, "asymmetry": 0.68, "isotope": "17O", "quadrupole_coupling_size_MHz": 7.79, "highest_NQR_line_MHz": 2.17}}}, "structure": {"cell": {"a": 15.372, "c": 12.447}, "sites": [["Sc", "8e", 0.1836, 0.8164, 0], ["H", "8c", 0, 0, 0.1279], ["H", "8f", 0.693, 0.25, 0.125], ["H", "16g", 0.0636, 0.6245, 0.8254], ["C", "8c", 0, 0, 0.2148], ["C", "8c", 0, 0, 0.4407], ["C", "16g", 0.0365, 0.5689, 0.8669], ["C", "16g", 0.038, 0.5682, 0.9788], ["C", "16g", 0.082, 0.6403, 0.0377], ["O", "8f", 0.7555, 0.25, 0.125], ["O", "16g", 0.0995, 0.7087, 0.9862], ["O", "16g", 0.1006, 0.6277, 0.1352]], "relaxed_in": "r²SCAN+rVV10", "starting_structure": "a measured one from the Crystallography Open Database"}, "ground_state": {"method": "r²SCAN+rVV10", "program": "dft", "energy_above_hull_meV_per_atom": 170, "magnetic_order": "none"}, "run_times": {"this_property": ["r²SCAN+rVV10 single point with electric field gradients (72 atoms, 3×3×3 k-mesh): 35 s on 16 vCPUs (AMD EPYC)."]}}